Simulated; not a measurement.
{"formula": "Ba2Pd6GaP", "space_group": "R-3m", "property": "relaxed structure and formation energy", "method": {"name": "r²SCAN", "program": "dft", "known_error": "On alloys and other crystals with few anions or none in our tests, it missed measured formation enthalpies by 0.05 eV per atom and volumes by 1.5% on average. Its competing phases and elements may have used any of our builds. Put on one zero, their energies agreed within 0.13 meV per atom in nine of ten, but about one magnetic run in fifty ended in another state."}, "notes": ["A learned potential took the relaxation's first steps, and DFT finished it. No distortion of lower symmetry was looked for, except any that an order of spins or orbitals brings, so the crystal may be unstable against one.", "The hull is built from a list of measured and predicted phases of these elements, in the same method. Most of those were relaxed by a learned potential and then loosely by DFT, which in a few left the potential's cell as it was.", "In our tests the cohesive energies of 22 transition metals missed by 0.4 eV per atom on average, and a compound carries its elements' errors in proportion.", "Our list of phases has no other structure of this formula, so none was compared."], "caution": "Some of these results are doubtful; see the notes after them.", "structure": {"cell": {"a": 6.502, "c": 17.305}, "sites": [["Ba", "6c", 0, 0, 0.2835], ["Pd", "18h", 0.1409, 0.8591, 0.1134], ["Ga", "3a", 0, 0, 0], ["P", "3b", 0, 0, 0.5]], "relaxed_in": "r²SCAN", "before_relaxation": {"source": "a calculated one from the Alexandria database", "space_group": "R-3m", "cell": {"a": 6.545, "c": 17.541}, "sites": [["Ba", "6c", 0, 0, 0.2828], ["Pd", "18h", 0.1417, 0.8583, 0.113], ["Ga", "3a", 0, 0, 0], ["P", "3b", 0, 0, 0.5]]}}, "values": {"formation_energy_eV_per_atom": -0.765, "energy_above_hull_meV_per_atom": 3, "cohesive_energy_eV_per_atom": 4.26, "band_gap_eV": 0.0, "states_at_fermi_level_per_eV_per_atom": 0.13, "unenhanced_sommerfeld_coefficient_mJ_per_K2_per_mol_of_atoms": 0.31, "density_g_per_cm3": 7.97, "volume_Å3_per_atom": 21.12, "magnetic_order": "none", "dimensions_of_bonding": 3, "is_polar": false, "nearest_neighbours_Å": {"Pd–P": 2.36, "Pd–Ga": 2.52, "Ba–Pd": 3.34}, "neighbours": {"Ba": "12 Pd (3 at 3.34, 6 at 3.44 and 3 at 3.56 Å), 1 P at 3.75 Å, 3 Ga at 3.85 Å and 3 Ba at 4.13 Å [3 more P at 4.26 Å]", "Pd": "1 P at 2.36 Å, 1 Ga at 2.52 Å, 4 Pd (2 at 2.75 and 2 at 2.85 Å) and 4 Ba (1 at 3.34, 2 at 3.44 and 1 at 3.56 Å)", "Ga": "6 Pd at 2.52 Å and 6 Ba at 3.85 Å [icosahedron]", "P": "6 Pd at 2.36 Å and 2 Ba at 3.75 Å [distorted PPd₆Ba₂ cube]"}, "lowest_mixture_of_other_formulas": [{"formula": "BaPd3P", "space_group": "I4_1md", "share_of_atoms": 0.5, "formation_energy_eV_per_atom": -0.837, "structure_is_from": "OQMD"}, {"formula": "BaPd2", "space_group": "Fd-3m", "share_of_atoms": 0.2, "formation_energy_eV_per_atom": -0.648, "structure_is_from": "the Materials Project"}, {"formula": "BaPd3Ga2", "space_group": "Imma", "share_of_atoms": 0.2, "formation_energy_eV_per_atom": -0.776, "structure_is_from": "our own calculations"}, {"formula": "Pd2Ga", "space_group": "Pnma", "share_of_atoms": 0.1, "formation_energy_eV_per_atom": -0.645, "structure_is_from": "the Materials Project"}], "energy_above_that_mixture_meV_per_atom": 3}, "notes_on_the_results": {"notes": ["The states at the Fermi level are averaged over about 0.1 eV. Its bands overlap so little that this average may be what gives it most of them, so they and the Sommerfeld coefficient are only rough.", "The formation energy is relative to bcc Ba, fcc Pd (ferromagnetic in r²SCAN, unlike the real metal; the moments lower that metal by about 10 meV per Pd atom), α-Ga and black P (measured enthalpies usually start from red P or else from white P, which lies higher).", "No lower state came from starting with parallel spins.", "It has no gap, as the valence and conduction bands overlap, by at least 0.14 eV.", "Its bands, in r²SCAN, touch or overlap only slightly, and that functional can close a real gap."]}, "run_times": {"relaxation_and_ground_state": ["The learned potential PET-MAD, first guess at the structure, which DFT may not use (10 atoms): 10 s on 4 vCPUs (Intel Xeon).", "r²SCAN single point, 5 runs (10 atoms): from 11 s (196 k-points, light settings) to 23 s (196 k-points, spin-polarised, light settings) on 4 vCPUs (AMD EPYC), summing to 82 s.", "r²SCAN relaxation (10 atoms, 6×6×6 k-mesh, 6 steps): 7 s on 16 vCPUs (AMD EPYC).", "r²SCAN single point with band energies, 2 runs (10 atoms, 6×6×6 k-mesh): 11 s (bands at 111 k-points) and 11 s (bands at 366 k-points) on 16 vCPUs (AMD EPYC).", "r²SCAN single point with band energies, 2 runs (10 atoms, 6×6×6 k-mesh): 16 s (bands at 18 k-points) and 16 s (bands at 15 k-points) on 4 vCPUs (AMD EPYC).", "Together these used 16 vCPU-minutes."]}}